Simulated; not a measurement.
{"formula": "Sr6IrGa", "space_group": "Amm2", "property": "Mössbauer parameters", "of": {"nucleus": "193Ir"}, "method": {"name": "r²SCAN", "program": "our DFT code", "known_error": "In our tests its isomer shifts missed 7 measured ones by 0.12 mm/s on average, of a range of 2.5, but none was in an alloy."}, "notes": ["The parameters are for atoms at rest. They are calculated with harder PAW data than usual. Velocities are for the γ ray of 73 keV. The splitting has the sign of eQVzz, for the ground level's tabulated quadrupole moment Q of +751 mb (Stone, IAEA, INDC(NDS)-0833, 2021).", "The isomer shift is against Ir metal, from the density at the nucleus by a straight line that is fitted to the measured shifts of 7 sites. So few sites make the known error itself unsure, and five of them are complex ions, which we calculated in salts of our own choice. We have compared this nucleus's splitting with measurement in only one oxide, where they agreed.", "Spin–orbit coupling is left out, which can move the gradients at and beside Ir. In our tests it moved some heavy elements' by next to nothing, and Bi's in Bi₂Se₃ by over half.", "In our repeats, our DFT code's and VASP's largest splittings of this nucleus differed by over a quarter in 8 of 34 crystals."], "values": {"sites": {"Ir": {"isomer_shift_mm_per_s": 1.64}}}, "structure": {"cell": {"a": 4.208, "b": 12.09, "c": 13.495}, "sites": [["Sr", "2a", 0, 0, 0], ["Sr", "2b", 0.5, 0, 0.2687], ["Sr", "4d", 0, 0.2111, 0.7962], ["Sr", "4e", 0.5, 0.1549, 0.5579], ["Ir", "2a", 0, 0, 0.6825], ["Ga", "2b", 0.5, 0, 0.7777]], "relaxed_in": "r²SCAN", "starting_structure": "a calculated one from the Alexandria database"}, "ground_state": {"method": "r²SCAN", "program": "our DFT code", "energy_above_hull_meV_per_atom": 82, "magnetic_order": "none"}, "notes_on_the_results": {"notes": ["By Löwdin's projections, Ir's d orbitals hold 8.26 electrons, and dxy + dx²−y² − (dxz + dyz)/2 − dz² is −0.08, with z along the axis of Vzz. These counts move charge from anions to cations, so they compare only between sites with like neighbours, and to about 0.03 electron. A positive imbalance makes Vzz more positive, but uneven p orbitals, which aren't counted, often outweigh it."]}, "run_times": {"this_property": ["Our DFT code, r²SCAN single point with electric field gradients, 2 runs (8 atoms, 800 eV cutoff): 76 s (576 k-points) and 2.3 min (1,176 k-points) on 16 vCPUs (AMD EPYC).", "Our DFT code, r²SCAN single point (8 atoms, 256 k-points): 36 s on 4 vCPUs (AMD EPYC).", "Together these used 60 vCPU-minutes."]}}